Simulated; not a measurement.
{"fragment": "Pt(CH3)2", "formula": "PtC2H6", "face": "PtSi(011)", "about": "Part of a network of reactions for the thermal atomic layer deposition of PtSi on itself. The slab was cut from the crystal at rev-vdW-DF2's lattice (a = 5.657, b = 3.626, c = 5.967 Å), and is 8.2 Å thick, with its lowest 50% of atoms held and Si outermost. In rev-vdW-DF2 it had the lowest surface energy of 37 endings of 9 low-index faces that aren't polar, each in its smallest cell, at chemical potentials midway between those of the film's equilibria with its two neighbouring solids. In rev-vdW-DF2's tests of this slab with Cl, CO and an adatom, a finer k-mesh than the energies' moved an energy of adsorption by up to 0.02 eV (1.4%), and more held layers by 0.11 eV (9.7%), where the percentages are of those energies' mean size.", "method": "Plane-wave PAW DFT. rev-vdW-DF2 made the structures and vibrations, from starts that learned potentials proposed, and r²SCAN+rVV10, optB88-vdW and RPBE are single points on those structures. optB88-vdW is close kin to rev-vdW-DF2, so their agreement shows little, and RPBE has no dispersion, so it binds large fragments too weakly. A star marks what is adsorbed. Each fragment is alone in its cell on a clean face, where a film that grows is crowded and rough. Energies are electronic, with no zero-point energy unless they say so. The slab is Pt48Si48, with its lowest 48 atoms held, in a cell of 1.58 nm² by 25 Å, with a dipole correction. Its k-mesh is 2×2 shifted for structures and 2×2 shifted for energies, which are extrapolated from a Gaussian smearing of 0.2 eV. Each energy had a search for lower electronic states. rev-vdW-DF2's also tested for a magnet, and the other methods have spin only where it found one. Free molecules and solids were relaxed in rev-vdW-DF2 too, in cells and meshes of their own, and each method has one cutoff for them and the slab. Atoms count as bonded within 1.22 times the sum of their covalent radii plus 0.1 Å, and hollows of different stacking aren't told apart. Wavenumbers are with the slab held still, so by the reduced mass the stretch of a bond to one of its atoms is too low, by up to about half where that atom is much the lighter.", "search": "The learned potential PET-MAD relaxed 112 starts, which were made by docking it at random sites. It then tried 64 changes to the lowest. Another learned potential relaxed 144 more starts. DFT relaxed 6 of the proposed structures.", "known_errors": ["Against 9 binding energies of H, O and small molecules on Ru, Rh and Ir, derived from measurements, the mean absolute error was 0.33 eV (29% of the mean size) in rev-vdW-DF2, 0.49 (43%) in r²SCAN+rVV10, 0.33 (29%) in optB88-vdW and 0.29 (25%) in RPBE. In rev-vdW-DF2, all of them were too strong. RPBE's error is mostly that of NH₃ and two alkanes, which it binds too weakly or not at all. In rev-vdW-DF2, 7 differences between them of over 0.2 eV (0.61 on average) were 25% off, and 100% had the right sign. So rev-vdW-DF2 missed our pass mark (0.2 eV and 25%, with differences under 50% off and 85% right in sign). Trends between faces are barely tested. No measured case had a halogen, a precursor or a large ligand, or was on Mo or a compound.", "In all 26 whole reactions that were checked against tabulated enthalpies (of metal halides, carbonyls and RuO₄), all four methods put the way from the gaseous precursor to the film too far uphill, by a mean 1.6 to 1.9 eV a molecule (47% to 57% of the mean size). Their spread doesn't show this error, and how it's shared among the steps is unknown.", "A random 75 early fragments were searched again, about three times as hard and from another seed. In rev-vdW-DF2 that found a state over 0.1 eV lower (3% of a mean formation energy) in 6 of them, by at most 0.8 eV. The larger ones among them had had about 50 to 65 starts on PET-MAD, where later ones have 112."], "first_starts_that_became_something_else_on_PET-MAD": {"Pt(CH3)* + CH3*": 31}, "formation_energy_eV": {"reaction": "Pt(solid) + 2 CH4(g) → Pt(CH3)2* + H2(g)", "rev-vdW-DF2": 0.75, "r²SCAN+rVV10": 0.64, "optB88-vdW": 0.73, "RPBE": 1.01, "range": "0.37 eV, 47% of their mean size (0.11 eV without RPBE)", "signs": "agree"}, "in_rev-vdW-DF2": {"bonded": "Pt to 2 Pt and 2 Si", "bonds_to_the_slab_Å": {"Pt1–Si(s)": [2.3, 2.35], "Pt1–Pt(s)": [2.89, 2.99]}, "own_bonds_Å": {"Pt1–C2": 2.08, "C2–H3": 1.1, "C2–H4": 1.1, "C2–H5": 1.1, "Pt1–C6": 2.07, "C6–H7": 1.1, "C6–H8": 1.1, "C6–H9": 1.1}, "bader_charge_e": -0.57, "bader_charges_e": {"Pt1": -0.44, "C2": -0.12, "H3": 0.01, "H4": 0.02, "H5": 0.01, "C6": -0.11, "H7": 0.02, "H8": 0.01, "H9": 0.01}, "work_function_eV": {"clean": 5.07, "with_it": 4.9}, "d_band_centre_of_the_bonded_atoms_when_clean_eV": -3.4, "largest_move_of_a_slab_atom_Å": 0.09, "wavenumbers_cm-1": "38 60 71 88 101 115 121 143 191 510 524 739 758 778 792 1162 1190 1389 1395 1400 1407 2940 2943 3031 3034 3041 3047", "poses_and_their_eV_above_it_on_the_structures_mesh": [["Pt to 2 Pt and 2 Si", 0.0], ["Pt to 4 Pt and 2 Si", 0.23]], "structure_Å": "Pt1 0.00 0.00 1.43; C2 1.35 -0.94 2.70; H3 0.82 -1.62 3.38; H4 1.83 -0.14 3.29; H5 2.09 -1.48 2.10; C6 -1.14 0.52 3.08; H7 -2.08 0.96 2.73; H8 -1.34 -0.38 3.68; H9 -0.58 1.25 3.68; Pt(s) 1.14 -0.33 -1.20; Pt(s) -1.62 0.59 -1.02; Si(s) 0.37 1.82 -0.02; Si(s) -0.82 -1.57 -0.04"}, "doubts": ["Some of these results are doubtful; see the notes after them."], "notes_on_the_results": {"doubts": ["It has a pose 0.10 eV lower in rev-vdW-DF2 that counts as broken, though its Pt–C distance is only 2.73 Å, so its energy depends on where a bond is taken to end.", "In DFT 2 of its 6 starts didn't stay whole, and the lowest of those became Pt(CH3)* + CH3*, so this minimum may be a high and short-lived one, whose energy is no guide to how strongly the face binds it."]}, "run_times": ["a search for a fragment's poses with the learned potential PET-MAD (105 atoms): 608 s on 16 vCPUs (AMD EPYC).", "relaxations with a learned potential, and not DFT (105 atoms): 24 s on one shared H100.", "rev-vdW-DF2 relaxation of a slab, 7 runs (96 to 105 atoms): 43 to 821 s each on 16 vCPUs (AMD EPYC, Intel Xeon).", "rev-vdW-DF2 single point on a slab, with a search for lower electronic states, 3 runs (96 to 105 atoms): 25 to 715 s each on 16 vCPUs (AMD EPYC).", "r²SCAN+rVV10 single point on a slab, with a search for lower electronic states, 2 runs (96 to 105 atoms): 137 to 150 s each on 16 vCPUs (AMD EPYC).", "optB88-vdW single point on a slab, with a search for lower electronic states, 2 runs (96 to 105 atoms): 42 to 49 s each on 16 vCPUs (AMD EPYC).", "RPBE single point on a slab, with a search for lower electronic states, 2 runs (96 to 105 atoms): 25 to 39 s each on 16 vCPUs (AMD EPYC).", "rev-vdW-DF2 force constants of an adsorbate by finite differences in the DFT code, 2 runs (105 atoms): 539 to 578 s each on 16 vCPUs (AMD EPYC)."]}